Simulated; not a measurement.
{"property": "segregation of a dopant, solute or vacancy to a planar fault", "host": "Au", "host_structure": "fcc", "fault": "coherent twin boundary on (1 1 1)", "guest": "Be on a site of Au", "series": ["Guests on sites of Au at the coherent twin boundary on (1 1 1) in fcc Au"], "definition": "A segregation energy is that of the cell with the guest at a site, less that with it at the reference, 7.2 Å from the fault's middle. A negative one means that the fault binds the guest.", "method": "r²SCAN in VASP 6.6.1, with plane waves and PAW, in a fixed periodic cell of 168 sites, in which the faults lie 17 Å apart and the guest 10.1 Å from its images. The learned potential PET-MAD, which knows no charge, relaxed 12 starts, with the guest or its neighbours pushed off each site. r²SCAN relaxed every atom, from each ideal site and from a form off it, with no shake to break a start's symmetry. It took the PAW files Au and Be, and our own optimiser moved the atoms. Any Bader charges are critic2's, on VASP's grid, and any moments are within the PAW spheres. The plane waves had a cutoff of 350 eV, with Gaussian smearing of 0.2 eV, and energies are taken to zero width. It was relaxed on 4×4×1 k-points, and its energy is on 6×6×2. Each final structure was run with and without spin, on the coarser mesh, and the lower state kept. PBEsol and RPBE repeated the main sites as single points on r²SCAN's structures, at 350 and 350 eV. The structures were scaled by 0.989 for PBEsol and 1.017 for RPBE, which brings the pure host to that functional's own volume. There is no spin–orbit coupling, and no vibration or temperature. Neighbours are listed out to 3.56 Å, or to 1.22 times the nearest one's distance if that is more. The clean fault's and the perfect crystal's values are from smaller cells, with their own meshes and cutoffs.", "known_errors": "No segregation energy has been checked directly. The changes that they imply in an intrinsic fault's energy missed their check against four measured alloys of Cu and Ag, with 5 to 10% of solute: all fell, as measured, but the median error was 75% (8 mJ/m²), and the three of Cu fell too far. Wider or longer cells, or denser k-meshes, moved the energies of ten substitutional solutes in nonmagnetic elemental metals by 0.005 eV (5%) on average, and at most by 0.02. Larger cells weren't tried in compounds. A search with three times the starts and no symmetry changed one of 13 cases drawn at random, none of them an interstitial, by over 0.01 eV. That was Ni in TiN, by 0.06, which can leave its site in several directions. A metal's expansion is an estimate, corrected by the finer mesh's stress and a guessed stiffness, and can differ by 0.05 Å from its relaxed structure's. Any checks and tests that are quoted were made in another program, our DFT code, on like cells. On six nonmagnetic solutes in metals, the two programs' segregation energies differed on average by 0.005 eV (6%) in r²SCAN, and 0.006 (9%) in PBEsol and RPBE.", "doubts": ["Some of these results are doubtful; see the notes after them."], "segregation_energy_on_the_site_nearest_the_fault's_middle_eV": {"r2SCAN": 0.009, "PBEsol": 0.009, "RPBE": 0.005}, "agreement": "Every method is within 0.01 of zero.", "lowest_site_near_the_fault": {"height_ang": -2.39, "segregation_energy_eV": {"r2SCAN": 0.0, "PBEsol": 0.012, "RPBE": -0.002}}, "sites": [{"height_ang": 0.0, "segregation_energy_eV": {"r2SCAN": 0.009, "PBEsol": 0.009, "RPBE": 0.005}, "r2SCAN": {"without_the_guest": {"stacking": "hexagonal", "neighbours_ang": "6 Au at 2.918, 6 Au at 2.928"}, "neighbours_ang": "2 Au at 2.424, 2 Au at 2.465, 1 Au at 2.672, 2 Au at 2.878, 2 Au at 3.187, 2 Au at 3.423, 1 Au at 3.486", "move_off_the_site_ang": 0.71, "bader_charge_e": 1.5, "segregation_on_the_coarser_mesh_eV": 0.005}}, {"height_ang": -2.39, "segregation_energy_eV": {"r2SCAN": 0.0, "PBEsol": 0.012, "RPBE": -0.002}, "r2SCAN": {"without_the_guest": {"stacking": "cubic", "neighbours_ang": "9 Au at 2.918, 3 Au at 2.928"}, "neighbours_ang": "2 Au at 2.416, 2 Au at 2.464, 1 Au at 2.649, 2 Au at 2.863, 1 Au at 3.035, 2 Au at 3.447, 1 Au at 3.456, 2 Au at 3.512", "move_off_the_site_ang": 0.76, "bader_charge_e": 1.5, "segregation_on_the_coarser_mesh_eV": -0.004}}, {"height_ang": -4.78, "segregation_energy_eV": {"r2SCAN": -0.006}, "r2SCAN": {"without_the_guest": {"stacking": "cubic", "neighbours_ang": "12 Au at 2.918"}, "neighbours_ang": "1 Au at 2.408, 1 Au at 2.430, 1 Au at 2.443, 1 Au at 2.466, 1 Au at 2.698, 1 Au at 2.776, 1 Au at 2.952, 1 Au at 3.003, 1 Au at 3.418, 1 Au at 3.451, 1 Au at 3.466, 1 Au at 3.480, 1 Au at 3.526", "move_off_the_site_ang": 0.76, "bader_charge_e": 1.5, "segregation_on_the_coarser_mesh_eV": -0.007}}, {"height_ang": -7.16, "role": "the reference", "stands_at_eV": 0.0, "r2SCAN": {"without_the_guest": {"stacking": "cubic", "neighbours_ang": "12 Au at 2.918"}, "neighbours_ang": "2 Au at 2.425, 2 Au at 2.454, 1 Au at 2.742, 2 Au at 2.873, 1 Au at 2.967, 2 Au at 3.426, 1 Au at 3.465, 2 Au at 3.479", "move_off_the_site_ang": 0.73, "bader_charge_e": 1.5}}], "change_in_the_fault's_energy_for_each_percent_of_those_sites_mJ_per_m2": {"about": "It's an estimate for dilute guests spread at random, with no segregation. One part sums the energies on the 3 atomic planes of Au nearest the fault, and is uncertain by about 0.4, from the reference alone. The other is from the clean fault's energies in our DFT code under biaxial strains of ±2%, as each per cent changes the lattice by −0.076%, taken as alike along all axes.", "r2SCAN": -0.4, "its_parts": {"from_the_sites": 0.2, "from_the_lattice": -0.6}}, "relaxation_volume_at_the_reference_from_the_cell's_pressure_r2SCAN_ang3": -4.0, "clean_fault_r2SCAN": {"energy_mJ_per_m2": 14.7, "expansion_along_the_normal_ang": 0.02, "volume_for_each_site_ang3": 17.6}, "perfect_crystal_r2SCAN": {"space_group": "Fm-3m (225)", "unstrained_cell_to_which_the_indices_refer": {"a_ang": 4.127, "b_ang": 4.127, "c_ang": 4.127, "alpha": 90.0, "beta": 90.0, "gamma": 90.0}, "bulk_modulus_at_fixed_shape_and_sites_GPa": 155}, "structures_r2SCAN": {"about": "The atoms are those nearest the guest, in Å from it, with z along the fault's normal.", "cell_ang": [[8.754, -5.054, 0.0], [0.0, 10.108, 0.0], [0.0, 0.0, 33.417]], "at_a_height_of_0.0_ang": ["Be 0.000 0.000 0.000", "Au 1.048 1.087 -1.896", "Au -0.417 -1.451 -1.896", "Au 2.399 0.257 0.505", "Au 0.977 -2.206 0.505", "Au -1.787 1.032 -1.698", "Au 0.912 2.686 0.487", "Au -1.870 -2.133 0.487", "Au 0.952 1.089 2.840", "Au -0.467 -1.369 2.840", "Au -3.370 0.276 0.533", "Au -1.924 2.781 0.533", "Au 2.525 -1.458 -1.910", "Au -1.914 1.105 2.857", "Au 2.462 -1.421 2.901", "Au -3.364 -1.431 -1.889", "Au -0.443 3.629 -1.889", "Au 1.043 -0.602 -4.283", "Au 3.954 1.089 -1.894", "Au 1.034 -3.969 -1.894", "Au 3.916 -2.261 0.510", "Au -3.384 -1.418 2.886", "Au -0.464 3.640 2.886", "Au -1.880 -0.585 -4.249", "Au -0.433 1.920 -4.249", "Au 3.910 2.785 0.495", "Au -0.457 -4.779 0.495", "Au 3.914 1.108 2.884", "Au 0.998 -3.944 2.884", "Au 2.442 3.614 2.871"], "at_the_reference": ["Be 0.000 0.000 0.000", "Au 2.380 0.313 0.342", "Au 0.919 -2.217 0.342", "Au 0.897 1.134 -1.984", "Au -0.534 -1.343 -1.984", "Au 0.803 -0.464 2.580", "Au 0.837 2.723 0.370", "Au -1.940 -2.087 0.370", "Au -1.960 1.132 -1.918", "Au -2.027 -0.490 2.718", "Au -0.589 2.001 2.718", "Au 2.415 -1.394 -2.056", "Au -3.443 0.330 0.375", "Au -2.007 2.816 0.375", "Au 2.358 2.014 2.739", "Au -0.566 -3.049 2.739", "Au -3.468 -1.369 -2.017", "Au -0.549 3.688 -2.017", "Au 3.838 -2.216 0.356", "Au 3.848 1.152 -2.027", "Au 0.926 -3.909 -2.027", "Au 0.920 -0.531 -4.403", "Au 2.343 -3.035 2.727", "Au 3.800 -0.512 2.727", "Au 2.363 3.661 -2.008", "Au -1.989 -3.877 -2.008", "Au -1.996 -0.524 -4.384", "Au -0.544 1.990 -4.384", "Au -3.493 2.017 2.746", "Au 0.887 1.157 5.084"]}, "notes_on_the_results": {"doubts": ["The guest lies 0.73 Å off its site at the reference, and not every direction was tried at each site. "]}, "run_times": ["r²SCAN relaxation of the perfect crystal, in VASP (1 atoms): 424 s on 16 vCPUs (AMD EPYC).", "r²SCAN relaxation of a fault, with single points of it and of the perfect crystal, in VASP (14 atoms): 2,223 s on 32 vCPUs (AMD EPYC).", "a search of a guest's sites and forms on the learned potential PET-MAD (168 atoms): 66 s on 16 vCPUs (AMD EPYC).", "r²SCAN runs of the wide cell without a guest, in VASP, 2 runs (168 atoms): 9,102 to 20,557 s each on 32 vCPUs (AMD EPYC).", "r²SCAN relaxation and single point of a guest at one site, in VASP, 8 runs (168 atoms): 8,673 to 27,605 s each on 32 vCPUs (AMD EPYC, Intel Xeon).", "PBEsol search for the perfect crystal's volume, in VASP (1 atoms): 59 s on 16 vCPUs (Intel Xeon).", "PBEsol single points on r²SCAN's structures, in VASP, 3 runs (168 atoms): 10,370 to 14,357 s each on 32 vCPUs (AMD EPYC, Intel Xeon).", "RPBE search for the perfect crystal's volume, in VASP (1 atoms): 77 s on 16 vCPUs (Intel Xeon).", "RPBE single points on r²SCAN's structures, in VASP, 3 runs (168 atoms): 13,841 to 16,855 s each on 32 vCPUs (AMD EPYC)."]}